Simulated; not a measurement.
{"formula": "NdSbO4", "space_group": "P2_1/c", "property": "refractive index and optical absorption", "method": {"name": "r²SCAN by independent particles, moved to HSE06's gap, without excitons, local fields, phonons or spin–orbit coupling", "program": "our DFT code"}, "notes": ["If p, d or f levels of Sb form a band edge, spin–orbit coupling mixes them, which can brighten a weak or forbidden transition, though not one that parity forbids, and can shrink the spread between polarisations. The 4f electrons of Nd are held in the core, so every transition from or to them is missing, and the real crystal can absorb light below these onsets.", "The remaining notes are on the crystal's structure and ground state.", "Nd is calculated as trivalent, with its 4f electrons held in the core, so their moment and levels are left out. Its PAW file is pslibrary's, regenerated with an added f projector that was set by agreement with VASP.", "The gap in r²SCAN is usually too narrow, but the 4f levels that are left out, above all Pr's and Tb's, can really lie inside a wide gap, and make the real one narrower still.", "The ground state's values with spin–orbit coupling are our DFT code's without it, plus the changes that VASP finds in r²SCAN, since our DFT code can't add it with our PAW files that hold 4f electrons in the core."], "caution": "The crystal's structure or ground state is in some doubt; see the notes after the results.", "structure": {"cell": {"a": 7.678, "b": 5.52, "c": 7.675, "beta": 100.36}, "sites": [["Nd", "4e", 0.1508, 0.2258, 0.3994], ["Sb", "4e", 0.3365, 0.7317, 0.1987], ["O", "4e", 0.1203, 0.5237, 0.1735], ["O", "4e", 0.1729, 0.5032, 0.6298], ["O", "4e", 0.3325, 0.6417, 0.9452], ["O", "4e", 0.4398, 0.0886, 0.7968]], "relaxed_in": "r²SCAN", "starting_structure": "a calculated one from the Materials Project"}, "values": {"refractive_index_at_long_wavelengths": 1.96, "electronic_permittivity": 3.86, "refractive_index_at_589_nm": 2.0, "refractive_index_at_589_nm_by_polarisation": {"at 15° from a": 1.97, "at 25° from c": 2.01, "along b": 2.02}, "birefringence_at_long_wavelengths": 0.046, "birefringence_at_589_nm": 0.047, "abbe_number": 37, "onset_of_direct_absorption_at_1_per_μm_eV": 4.42, "onset_above_band_gap_eV": 0.27, "onset_of_direct_absorption_at_10_per_μm_eV": 5.17, "direct_absorption_at_589_nm_per_μm": 0, "efficiency_of_an_ideal_solar_cell_0.5_μm_thick_by_direct_absorption_percent": 0.0}, "ground_state": {"method": "r²SCAN", "program": "our DFT code", "energy_above_hull_meV_per_atom": 0, "magnetic_order_without_4f_moments": "none"}, "notes_on_the_results": {"notes": ["Every transition is moved up by 1.00 eV, which makes the least direct gap 4.18 eV, as in HSE06. The band gap in HSE06 is 4.15 eV, and without phonons nothing is absorbed between the two.", "The transition across r²SCAN's least direct gap, at Γ, is weak: its Kane energy 2|p|²/m is 0.27 eV, as a mean over polarisations. The first transition at that point whose mean Kane energy is 1 eV or more lies 0.23 eV higher.", "Some polarisation reaches 1 per μm at 4.26 eV, and at 4.50 eV all of them do, a spread of 0.24 eV. The first polarisation lies along b and the last nearly perpendicular to the bc plane, 90° apart.", "Up to 11 eV, the mean ε₂, smoothed, has peaks of 2.1 at 6.4 eV and 6.2 at 9.9 eV.", "The onsets share the error of HSE06's gap. In our tests on crystals other than halides to which it gave 4 to 6 eV, HSE06 missed 14 measured band gaps by 0.4 eV on average, nearly always too narrow, and 28 edges of absorption by as much, either way.", "The remaining notes are on the crystal's structure and ground state.", "Learned potentials relaxed some other structures of this formula and put them higher, and DFT didn't calculate them, so one may still be lower."], "on_the_method": {"known_error": "We have no test with 4f electrons held in the core, and in our tests on 54 other crystals with direct gaps over 1.2 eV, it missed the refractive index measured below the gap by 3% on average."}}, "run_times": {"this_property": ["Our DFT code, HSE06 single point with band energies (24 atoms, 18 k-points, bands at 8 k-points): 3.6 min on 16 vCPUs (AMD EPYC).", "Our DFT code, r²SCAN single point with independent-particle optics, 2 runs (24 atoms, 54 k-points): 35 s (1 k-point for the optics, 58 empty bands) and 13 min (90 empty bands) on 4 vCPUs (AMD EPYC).", "Together these used 1.9 vCPU-hours."]}}